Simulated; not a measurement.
{"formula": "Y2ScNiCu2Al3", "space_group": "Amm2", "property": "relaxed structure and formation energy", "method": {"name": "r²SCAN", "program": "dft", "known_error": "On alloys and other crystals with few anions or none in our tests, it missed measured formation enthalpies by 0.05 eV per atom and volumes by 1.5% on average. Its competing phases and elements may have used any of our builds. Put on one zero, their energies agreed within 0.13 meV per atom in nine of ten, but about one magnetic run in fifty ended in another state."}, "notes": ["A learned potential took the relaxation's first steps, and DFT finished it. No distortion of lower symmetry was looked for, except any that an order of spins or orbitals brings, so the crystal may be unstable against one.", "The hull is built from a list of measured and predicted phases of these elements, in the same method. Most of those were relaxed by a learned potential and then loosely by DFT, which in a few left the potential's cell as it was.", "In our tests the cohesive energies of 22 transition metals missed by 0.4 eV per atom on average, and a compound carries its elements' errors in proportion.", "The states at the Fermi level are averaged over about 0.1 eV.", "A label such as Al1 counts that element's sites, in the structure's order.", "Our list of phases has no other structure of this formula, so none was compared."], "structure": {"cell": {"a": 3.808, "b": 12.179, "c": 6.968}, "sites": [["Y", "4d", 0, 0.2066, 0], ["Sc", "2a", 0, 0, 0.3848], ["Ni", "2a", 0, 0, 0.7842], ["Cu", "4e", 0.5, 0.158, 0.2961], ["Al", "2b", 0.5, 0, 0.031], ["Al", "4e", 0.5, 0.1139, 0.6703]], "relaxed_in": "r²SCAN", "before_relaxation": {"source": "a calculated one from the Open Quantum Materials Database", "space_group": "Amm2", "cell": {"a": 3.925, "b": 12.065, "c": 6.93}, "sites": [["Y", "4d", 0, 0.2059, 0], ["Sc", "2a", 0, 0, 0.3861], ["Ni", "2a", 0, 0, 0.7836], ["Cu", "4e", 0.5, 0.1597, 0.2958], ["Al", "2b", 0.5, 0, 0.0314], ["Al", "4e", 0.5, 0.1142, 0.6707]]}}, "values": {"formation_energy_eV_per_atom": -0.522, "energy_above_hull_meV_per_atom": 16, "cohesive_energy_eV_per_atom": 4.46, "band_gap_eV": 0.0, "states_at_fermi_level_per_eV_per_atom": 0.76, "unenhanced_sommerfeld_coefficient_mJ_per_K2_per_mol_of_atoms": 1.8, "density_g_per_cm3": 5.03, "volume_Å3_per_atom": 17.95, "magnetic_order": "none", "dimensions_of_bonding": 3, "is_polar": true, "nearest_neighbours_Å": {"Ni–Al": 2.49, "Cu–Al": 2.66, "Sc–Cu": 2.78, "Y–Cu": 2.87}, "neighbours": {"Y": "4 Cu (2 at 2.87 and 2 at 2.89 Å), 1 Ni at 2.93 Å, 6 Al (2 at 3.13, 2 at 3.16 and 2 at 3.19 Å), 2 Y at 3.64 Å and 2 Sc at 3.66 and 3.68 Å", "Sc": "4 Cu at 2.78 Å, 1 Ni at 2.78 Å, 6 Al (4 at 3.08 and 2 at 3.11 Å) and 4 Y (2 at 3.66 and 2 at 3.68 Å)", "Ni": "6 Al (4 at 2.49 and 2 at 2.57 Å), 1 Sc at 2.78 Å and 2 Y at 2.93 Å", "Cu": "3 Al (1 at 2.66, 1 at 2.67 and 1 at 2.91 Å), 2 Sc at 2.78 Å and 4 Y (2 at 2.87 and 2 at 2.89 Å)", "Al1": "2 Ni at 2.57 Å, 2 Cu at 2.67 Å, 2 Al at 2.87 Å, 2 Sc at 3.11 Å and 4 Y at 3.16 Å", "Al2": "2 Ni at 2.49 Å, 2 Cu at 2.66 and 2.91 Å, 2 Al at 2.77 and 2.87 Å, 2 Sc at 3.08 Å and 4 Y (2 at 3.13 and 2 at 3.19 Å)"}, "shortest_distances_of_other_pairs_Å": {"Sc–Sc": 3.81, "Ni–Ni": 3.81, "Cu–Cu": 3.81}, "lowest_mixture_of_other_formulas": [{"formula": "YCuAl", "space_group": "P-62m", "share_of_atoms": 0.667, "formation_energy_eV_per_atom": -0.483, "structure_is_from": "the Materials Project"}, {"formula": "ScNiAl", "space_group": "Pnma", "share_of_atoms": 0.333, "formation_energy_eV_per_atom": -0.648, "structure_is_from": "our own calculations"}], "energy_above_that_mixture_meV_per_atom": 16}, "notes_on_the_results": {"notes": ["The formation energy is relative to hcp Y (ferromagnetic in r²SCAN, unlike the real metal; the moments lower that metal by about 40 meV per Y atom), hcp Sc (ferromagnetic in r²SCAN, unlike the real metal; the moments lower that metal by about 40 meV per Sc atom), ferromagnetic fcc Ni, fcc Cu and fcc Al.", "No lower state came from starting with parallel spins."]}, "run_times": {"relaxation_and_ground_state": ["The learned potential PET-OMat, first guess at the structure, which DFT may not use (9 atoms): 14 s on 4 vCPUs (AMD EPYC).", "r²SCAN single point, 5 runs (9 atoms): from 13 s (210 k-points, light settings) to 41 s (210 k-points, spin-polarised, light settings) on 4 vCPUs (AMD EPYC), summing to 2.1 min.", "r²SCAN relaxation, 2 runs (9 atoms): 13 s (240 k-points, 5 steps) and 38 s (540 k-points, 14 steps) on 16 vCPUs (AMD EPYC).", "r²SCAN single point with band energies (9 atoms, 300 k-points, bands at 226 k-points): 16 s on 16 vCPUs (AMD EPYC).", "Together these used 27 vCPU-minutes."]}}